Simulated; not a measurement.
{"formula": "Li5ReO6", "space_group": "C2/m", "property": "point defect", "of": {"defect": "Li vacancy", "site": ["Li", "4h", 0, 0.1663, 0.5]}, "method": {"name": "HSE06 supercell at one k-point, with the atoms held where r²SCAN left them after a search in PBEsol, and corrected for its size", "program": "VASP 6.6.1, with our DFT code for the band gap and the permittivities, and pydefect 0.10.1 for the correction", "known_error": "This sort of defect wasn't checked systematically, but donors' levels deeper than 0.1 eV were 0.3 eV from measured ones on average, and anion vacancies' 0.5 eV; it binds localised holes less deeply than our study in r²SCAN, by up to 2 eV in the widest gaps."}, "notes": ["Charges from +1 to −1 were calculated, in a supercell of 96 atoms whose images lie 10.0 Å apart. There, at one mean-value k-point, away from Γ, VASP relaxed nine defect structures with PBEsol, and then, with r²SCAN, the best at each charge that the defect held. A relaxation stops, often at its first step in the second functional, once it is predicted to gain under 4 meV more in the first or 8 meV in the second, and that gain is counted. One that runs out of steps may have up to 50 meV left. The size correction (after Kumagai and Oba) uses a static permittivity of 18 to 25 by axis. Of three sites it is on the one that is lowest at a charge of −1, by 0.05 and 0.06 eV in PBEsol. Its other charges were started only there, and on another site its levels may differ.", "The remaining notes are on the crystal's structure and ground state.", "The gap in r²SCAN is typically 20 to 30% too narrow, by our tests."], "caution": "Some of these results are doubtful; see the notes after them.", "values": {"host_band_gap_eV": 3.6, "stable_charges": [1, -1], "further_charges_may_be_stable": true, "transition_levels": [{"charges": "+1/-1", "above_valence_band_eV": 1.15, "below_conduction_band_eV": 2.45}]}, "structure": {"cell": {"a": 5.029, "b": 8.676, "c": 4.997, "beta": 110.03}, "sites": [["Li", "2a", 0, 0, 0], ["Li", "4g", 0, 0.3233, 0], ["Li", "4h", 0, 0.1663, 0.5], ["Re", "2d", 0, 0.5, 0.5], ["O", "4i", 0.2717, 0, 0.7266], ["O", "8j", 0.2304, 0.3468, 0.734]], "relaxed_in": "r²SCAN", "starting_structure": "a measured one from the Crystallography Open Database"}, "ground_state": {"method": "r²SCAN", "program": "our DFT code", "energy_above_hull_meV_per_atom": 0, "magnetic_order": "none"}, "notes_on_the_results": {"notes": ["VASP then ran HSE06 on four of the defect's structures and on the perfect cell, with the atoms held. Those are the states that were stable in r²SCAN or might become so, and the hybrid hasn't tested any other charge. The valence-band top is the perfect cell's highest level, moved by r²SCAN's step from its k-point to the true top, and the gap of 3.6 eV is HSE06's by our DFT code. These values leave out spin–orbit coupling, which narrows the ground state's gap by 0.08 eV.", "As the Fermi level rises through the gap, the defect's charge goes from +1 to −1. (+1/−1) lies 1.15 eV above the valence-band top and 2.45 eV below the conduction-band bottom. It takes more than one electron at once, but there the charge 0 lies 0.00 eV higher, so near that a negative U isn't shown.", "Counting from the valence-band top, the study from r²SCAN's energies, in the same gap, has (+1/0) unsettled at 0.54 eV; (0/−1) at 1.44 eV. That study's energy at a charge of 0 isn't plain r²SCAN's, whose self-interaction tends to spread a carrier. The trapped hole's energy is taken from its orbital, as calculated in the same structure without that carrier.", "At a charge of −1, its 6 nearest O (at first 2.04 to 2.07 Å away) move about 0.05 Å outwards. At a charge of +1, its 6 nearest O (at first 2.04 to 2.07 Å away) move by up to 0.1 Å outwards and 0.6 Å inwards, and two O have formed a bond of 1.52 Å.", "At a charge of 0, HSE06 leaves a force of 0.8 eV/Å, net of any in the perfect cell, on an atom of a localised state that misses being stable by 0.00 eV, so that state might gain up to some tenths of an eV by relaxing. With self-interaction taken out, the study in r²SCAN traps a hole 1.44 eV from the valence-band top, at a charge of 0. Methods can differ by half an eV or more on such a carrier, even on one structure.", "HSE06 often makes so wide a gap too narrow, by a few tenths of an eV or, in the widest, by over 2 eV, so levels may lie further from one edge or both than is given, and one just inside the true gap may be missed."]}, "run_times": {"this_property": ["Our DFT code, r²SCAN single point (12 atoms, 100 k-points): 5 s on 4 vCPUs (AMD EPYC).", "Our DFT code, HSE06 single point with band energies (12 atoms, 100 k-points, bands at 6 k-points): 57 s on 16 vCPUs (Intel Xeon).", "Our DFT code, r²SCAN single point with band energies (12 atoms, 6×6×6 k-mesh, bands at 4 k-points): 5 s on 4 vCPUs (AMD EPYC).", "Our DFT code, r²SCAN DFPT Γ-point phonons, permittivity and Born charges with their ground state (12 atoms, 135 k-points, further k-points of its own for the field's response): 17 s on 16 vCPUs (AMD EPYC).", "pydefect, finite-size charge corrections, 18 runs: 2 to 4 s each on 4 vCPUs (AMD EPYC), summing to 49 s.", "Its runs, timed or not, include those on the perfect crystal, and the semilocal search for the defect's structures."]}}